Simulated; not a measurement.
{"series": "The ions of RuBr(CO)ₙ, in the gas", "what_changes": "the number of CO ligands, n", "about": "These values are gathered from the members' own records, and the series may have further members that aren't given here. A pair of members is compared in the methods that have both. The methods disagree on it if two put it in opposite orders, each by more than any stated margin, and it's otherwise too close to tell if one is within that margin. Signs are counted likewise. A percentage is null where the mean size is within the margin. Agreement between methods doesn't show that they're right.", "quantities": [{"quantity": "the vertical ionisation energy, in eV", "methods_and_checks": ["Single points in PySCF, in a triple-zeta basis with diffuse functions (quadruple zeta for CCSD(T)), on ωB97X-D3(BJ) structures, with a shared spin–orbit shift and, unless the value is vertical, zero-point energy. A member may never have been made. The check that follows covers only the members that are marked as within it. On 24 measured vertical ionisation energies of transition metals' compounds (d⁰ and d¹⁰ halides and oxides, metallocenes and two carbonyls), ωB97M-V is off by a mean of 0.22 eV (2.3%), which passes the limit of 5% that was set beforehand, as do its trends."], "members": [{"member": "RuBr", "note": "The spin–orbit shift, which is only rough for a transition metal's ions, is 0.17 eV for this value.", "ωB97M-V": 8.34, "PBE0-D3(BJ)": 8.16, "r²SCAN-D4": 8.04, "B2GP-PLYP-D3(BJ)": 8.2, "CCSD(T)": 8.13}, {"member": "RuBr(CO)2", "ωB97M-V": 9.29, "PBE0-D3(BJ)": 9.25, "r²SCAN-D4": 9.23, "B2GP-PLYP-D3(BJ)": 9.34, "CCSD(T)": 9.35}, {"member": "RuBr(CO)3", "ωB97M-V": 8.95, "PBE0-D3(BJ)": 8.92, "r²SCAN-D4": 8.92, "B2GP-PLYP-D3(BJ)": 9.08, "CCSD(T)": 8.95}, {"member": "RuBr(CO)4", "ωB97M-V": 7.81, "PBE0-D3(BJ)": 7.89, "r²SCAN-D4": 7.9, "B2GP-PLYP-D3(BJ)": 7.9}], "agreement": {"margin": 0.05, "all methods": {"on_each_member's_sign": {"agree": 4, "disagree": 0}, "on_each_pair's_order": {"agree": 6, "disagree": 0}}, "PBE0-D3(BJ) against ωB97M-V": {"on_each_member's_sign": {"agree": 4, "disagree": 0}, "on_each_pair's_order": {"agree": 6, "disagree": 0}, "mean_difference": -0.0425, "mean_absolute_difference_as_percent_of_the_mean_size": 1.0, "mean_absolute_difference_in_changes_between_members_as_percent_of_their_mean_size": 15.6}, "r²SCAN-D4 against ωB97M-V": {"on_each_member's_sign": {"agree": 4, "disagree": 0}, "on_each_pair's_order": {"agree": 6, "disagree": 0}, "mean_difference": -0.075, "mean_absolute_difference_as_percent_of_the_mean_size": 1.4, "mean_absolute_difference_in_changes_between_members_as_percent_of_their_mean_size": 23.8}, "B2GP-PLYP-D3(BJ) against ωB97M-V": {"on_each_member's_sign": {"agree": 4, "disagree": 0}, "on_each_pair's_order": {"agree": 6, "disagree": 0}, "mean_difference": 0.0325, "mean_absolute_difference_as_percent_of_the_mean_size": 1.2, "mean_absolute_difference_in_changes_between_members_as_percent_of_their_mean_size": 16.8}, "CCSD(T) against ωB97M-V": {"on_each_member's_sign": {"agree": 3, "disagree": 0}, "on_each_pair's_order": {"agree": 3, "disagree": 0}, "mean_difference": -0.05, "mean_absolute_difference_as_percent_of_the_mean_size": 1.0, "mean_absolute_difference_in_changes_between_members_as_percent_of_their_mean_size": 28.4}}}, {"quantity": "the adiabatic ionisation energy, in eV", "methods_and_checks": ["Single points in PySCF, in a triple-zeta basis with diffuse functions (quadruple zeta for CCSD(T)), on ωB97X-D3(BJ) structures, with a shared spin–orbit shift and, unless the value is vertical, zero-point energy. A member may never have been made. Each ion has the lowest form that any start reached. Other isomers weren't searched for, and may lie lower. The check that follows covers only the members that are marked as within it. On 23 measured adiabatic ionisation energies of transition metals' compounds (small oxides, carbonyls, Cp compounds and three monofluorides), ωB97M-V is off by a mean of 0.22 eV (2.9%), which passes the limit of 5% that was set beforehand, as do its trends."], "members": [{"member": "RuBr", "note": "The spin–orbit shift, which is only rough for a transition metal's ions, is 0.17 eV for this value.", "ωB97M-V": 8.24, "PBE0-D3(BJ)": 8.06, "r²SCAN-D4": 7.95, "B2GP-PLYP-D3(BJ)": 8.09, "CCSD(T)": 8.05}, {"member": "RuBr(CO)2", "ωB97M-V": 8.58, "PBE0-D3(BJ)": 8.7, "r²SCAN-D4": 8.73, "B2GP-PLYP-D3(BJ)": 8.71, "CCSD(T)": 8.65}, {"member": "RuBr(CO)3", "ωB97M-V": 8.02, "PBE0-D3(BJ)": 7.97, "r²SCAN-D4": 7.88, "B2GP-PLYP-D3(BJ)": 7.95, "CCSD(T)": 7.94}, {"member": "RuBr(CO)4", "ωB97M-V": 7.5, "PBE0-D3(BJ)": 7.61, "r²SCAN-D4": 7.7, "B2GP-PLYP-D3(BJ)": 7.62}], "agreement": {"margin": 0.05, "all methods": {"on_each_member's_sign": {"agree": 4, "disagree": 0}, "on_each_pair's_order": {"agree": 6, "disagree": 0}}, "PBE0-D3(BJ) against ωB97M-V": {"on_each_member's_sign": {"agree": 4, "disagree": 0}, "on_each_pair's_order": {"agree": 6, "disagree": 0}, "mean_difference": 0.0, "mean_absolute_difference_as_percent_of_the_mean_size": 1.4, "mean_absolute_difference_in_changes_between_members_as_percent_of_their_mean_size": 30.6}, "r²SCAN-D4 against ωB97M-V": {"on_each_member's_sign": {"agree": 4, "disagree": 0}, "on_each_pair's_order": {"agree": 6, "disagree": 0}, "mean_difference": -0.02, "mean_absolute_difference_as_percent_of_the_mean_size": 2.4, "mean_absolute_difference_in_changes_between_members_as_percent_of_their_mean_size": 50.9}, "B2GP-PLYP-D3(BJ) against ωB97M-V": {"on_each_member's_sign": {"agree": 4, "disagree": 0}, "on_each_pair's_order": {"agree": 6, "disagree": 0}, "mean_difference": 0.0075, "mean_absolute_difference_as_percent_of_the_mean_size": 1.5, "mean_absolute_difference_in_changes_between_members_as_percent_of_their_mean_size": 29.8}, "CCSD(T) against ωB97M-V": {"on_each_member's_sign": {"agree": 3, "disagree": 0}, "on_each_pair's_order": {"agree": 3, "disagree": 0}, "mean_difference": -0.0667, "mean_absolute_difference_as_percent_of_the_mean_size": 1.4, "mean_absolute_difference_in_changes_between_members_as_percent_of_their_mean_size": 46.4}}}, {"quantity": "the adiabatic electron affinity, in eV", "methods_and_checks": ["Single points in PySCF, in a triple-zeta basis with diffuse functions (quadruple zeta for CCSD(T)), on ωB97X-D3(BJ) structures, with a shared spin–orbit shift and, unless the value is vertical, zero-point energy. A member may never have been made. Each ion has the lowest form that any start reached. Other isomers weren't searched for, and may lie lower. The check that follows covers only the members that are marked as within it. On 36 measured adiabatic electron affinities of transition metals' compounds (mostly oxides and carbonyls, with only two halides), ωB97M-V is off by a mean of 0.20 eV (9.8%), which passes the limit of 12% that was set beforehand, as do its trends."], "members": [{"member": "RuBr", "note": "The spin–orbit shift, which is only rough for a transition metal's ions, is 0.16 eV for this value.", "ωB97M-V": 1.27, "PBE0-D3(BJ)": 1.36, "r²SCAN-D4": 1.53, "B2GP-PLYP-D3(BJ)": 1.41, "CCSD(T)": 1.58}, {"member": "RuBr(CO)2", "note": "ωB97M-V is 0.40 eV from CCSD(T) for this value, so the main value is unsure.", "ωB97M-V": 2.56, "PBE0-D3(BJ)": 2.64, "r²SCAN-D4": 2.73, "B2GP-PLYP-D3(BJ)": 3.16, "CCSD(T)": 2.96}, {"member": "RuBr(CO)3", "note": "ωB97M-V is 0.38 eV from CCSD(T) for this value, so the main value is unsure.", "ωB97M-V": 2.59, "PBE0-D3(BJ)": 2.8, "r²SCAN-D4": 3.0, "B2GP-PLYP-D3(BJ)": 3.26, "CCSD(T)": 2.97}, {"member": "RuBr(CO)4", "ωB97M-V": 2.67, "PBE0-D3(BJ)": 2.79, "r²SCAN-D4": 2.91, "B2GP-PLYP-D3(BJ)": 3.07}], "agreement": {"margin": 0.05, "all methods": {"on_each_member's_sign": {"agree": 4, "disagree": 0}, "on_each_pair's_order": {"agree": 3, "disagree": 2, "too_close_to_tell": 1}}, "PBE0-D3(BJ) against ωB97M-V": {"on_each_member's_sign": {"agree": 4, "disagree": 0}, "on_each_pair's_order": {"agree": 4, "disagree": 0, "too_close_to_tell": 2}, "mean_difference": 0.125, "mean_absolute_difference_as_percent_of_the_mean_size": 5.5, "mean_absolute_difference_in_changes_between_members_as_percent_of_their_mean_size": 9.9}, "r²SCAN-D4 against ωB97M-V": {"on_each_member's_sign": {"agree": 4, "disagree": 0}, "on_each_pair's_order": {"agree": 4, "disagree": 1, "too_close_to_tell": 1}, "mean_difference": 0.27, "mean_absolute_difference_as_percent_of_the_mean_size": 11.9, "mean_absolute_difference_in_changes_between_members_as_percent_of_their_mean_size": 17.5}, "B2GP-PLYP-D3(BJ) against ωB97M-V": {"on_each_member's_sign": {"agree": 4, "disagree": 0}, "on_each_pair's_order": {"agree": 3, "disagree": 2, "too_close_to_tell": 1}, "mean_difference": 0.452, "mean_absolute_difference_as_percent_of_the_mean_size": 19.9, "mean_absolute_difference_in_changes_between_members_as_percent_of_their_mean_size": 42.3}, "CCSD(T) against ωB97M-V": {"on_each_member's_sign": {"agree": 3, "disagree": 0}, "on_each_pair's_order": {"agree": 2, "disagree": 0, "too_close_to_tell": 1}, "mean_difference": 0.363, "mean_absolute_difference_as_percent_of_the_mean_size": 17.0, "mean_absolute_difference_in_changes_between_members_as_percent_of_their_mean_size": 6.8}}}, {"quantity": "the peak of the total cross section for ionisation by electrons, in Å²", "methods_and_checks": ["The binary-encounter-Bethe (BEB) model, on PySCF's Hartree–Fock orbitals with its threshold moved to DFT's ionisation energy, or on G₀W₀'s levels from ωB97X-D3(BJ). Both have core potentials beyond Ne. On 1 measured peak cross section of a transition metal's compound, BEB on Hartree–Fock's levels is off by 0.30 Å² (2.0%), but that is too few to judge."], "members": [{"member": "RuBr", "BEB on Hartree–Fock's levels": 10.6, "BEB on G₀W₀'s levels": 11.9}, {"member": "RuBr(CO)2", "BEB on Hartree–Fock's levels": 13.5, "BEB on G₀W₀'s levels": 15.8}, {"member": "RuBr(CO)3", "BEB on Hartree–Fock's levels": 16.2, "BEB on G₀W₀'s levels": 19.0}, {"member": "RuBr(CO)4", "BEB on Hartree–Fock's levels": 18.2, "BEB on G₀W₀'s levels": 21.6}], "agreement": {"BEB on G₀W₀'s levels against BEB on Hartree–Fock's levels": {"on_each_member's_sign": {"agree": 4, "disagree": 0}, "on_each_pair's_order": {"agree": 6, "disagree": 0}, "mean_difference": 2.45, "mean_absolute_difference_as_percent_of_the_mean_size": 16.8, "mean_absolute_difference_in_changes_between_members_as_percent_of_their_mean_size": 26.7}}}, {"quantity": "the mean static electronic polarisability, in Å³", "methods_and_checks": ["ωB97M-V without its VV10 term, in PySCF, with all electrons in x2c-TZVPPall and diffuse functions. The polarisability is the electronic part alone, from the dipole in small static fields. The check that follows covers only the members that are marked as within it. On 16 measured polarisabilities (of hydrides, halides, three metallocenes and OsO4), ωB97M-V is off by a mean of 0.31 Å³ (3.6%), which passes the limit of 6% that was set beforehand, as do its trends."], "members": [{"member": "RuBr", "ωB97M-V": 9.33}, {"member": "RuBr(CO)2", "ωB97M-V": 13.4}, {"member": "RuBr(CO)3", "ωB97M-V": 15.7}, {"member": "RuBr(CO)4", "ωB97M-V": 17.8}]}]}